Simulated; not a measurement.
{"formula": "AsI", "space_group": "C2/m", "property": "refractive index and optical absorption", "method": {"name": "r²SCAN+rVV10 by independent particles, moved to HSE06's gap, without excitons, local fields, phonons or spin–orbit coupling", "program": "dft", "known_error": "In our tests on 54 crystals with direct gaps over 1.2 eV, it missed the refractive index measured below the gap by 3% on average, while Abbe numbers were about a quarter too high, and absorption near the edge was often only half the measured."}, "notes": ["Local fields would lower the index and the absorption most for light polarised perpendicular to its chains. If p, d or f levels of I form a band edge, spin–orbit coupling mixes them, which can shrink the spread between polarisations.", "The onsets share the error of HSE06's gap. In our tests on 150 semiconductors to which it gave 1 to 4 eV, HSE06 missed the measured gap by 0.3 eV on average, and was up to about 1 eV too narrow in ionic ones.", "Coordinates of k are in the reciprocal axes of the conventional cell."], "caution": "Some of these results are doubtful; see the notes after them.", "values": {"refractive_index_at_long_wavelengths": 3.19, "electronic_permittivity": 10.2, "refractive_index_at_589_nm": 3.91, "refractive_index_at_589_nm_by_polarisation": {"at 7° from c": 3.21, "nearly perpendicular to the bc plane": 3.79, "along b": 4.68}, "birefringence_at_long_wavelengths": 0.76, "birefringence_at_589_nm": 1.466, "abbe_number": null, "onset_of_direct_absorption_at_1_per_μm_eV": 1.45, "onset_above_band_gap_eV": 0.09, "onset_of_direct_absorption_at_10_per_μm_eV": 2.02, "direct_absorption_at_589_nm_per_μm": 22, "efficiency_of_an_ideal_solar_cell_0.5_μm_thick_by_direct_absorption_percent": 29.2}, "structure": {"cell": {"a": 14.281, "b": 3.897, "c": 9.616, "beta": 103.7}, "sites": [["As", "4i", 0.1931, 0, 0.0044], ["As", "4i", 0.2085, 0, 0.2722], ["I", "4i", 0.1432, 0, 0.6285], ["I", "4i", 0.4409, 0, 0.7832]], "relaxed_in": "r²SCAN+rVV10", "starting_structure": "a calculated one from the Alexandria database"}, "ground_state": {"method": "r²SCAN+rVV10", "program": "dft", "energy_above_hull_meV_per_atom": 40, "magnetic_order": "none"}, "notes_on_the_results": {"notes": ["Every transition is moved up by 0.39 eV, which makes the least direct gap 1.36 eV, as in HSE06. That is also its band gap.", "The transition across r²SCAN+rVV10's least direct gap, at the zone-boundary point k = (1, 0, 0), is allowed: its Kane energy 2|p|²/m is 1.19 eV, as a mean over polarisations.", "Some polarisation reaches 1 per μm at 1.37 eV, and at 1.99 eV all of them do, a spread of 0.62 eV. The first polarisation lies along a and the last nearly perpendicular to the ab plane, 86° apart.", "Up to 8 eV, the mean ε₂, smoothed by 0.1 eV, has peaks of 6.0 at 2.1 eV and 17 at 4.0 eV.", "Light of 589 nm lies above the direct gap, so the index there is the real part of a complex one, which we haven't tested and which can change fast with the wavelength. The mean index doesn't rise from 656 nm to 486, where it is 3.90 and 3.81, so it has no Abbe number.", "Sunlight (AM1.5G) offers 34.3 mA/cm² above the band gap of 1.36 eV, of which a film 500 nm thick on a mirror, with no reflection at its front, absorbs 29.9. With only the radiative loss of a perfect absorber with that gap, a film's efficiency would be 29.2%.", "Spin–orbit coupling, which is left out, narrows the least direct gap by 0.12 eV, and may move the onsets by as much.", "The remaining notes are on the crystal's structure and ground state.", "At its size, the gap in r²SCAN+rVV10 is typically 20 to 40% too narrow, by our tests, and can be under half the real one."]}, "run_times": {"this_property": ["HSE06 single point with band energies (8 atoms, 60 k-points, bands at 2 k-points): 37 s on 16 vCPUs (Intel Xeon).", "r²SCAN+rVV10 single point with independent-particle optics (8 atoms, 120 k-points, 60-point k-mesh for the optics, 110 bands, k·p interpolation between the k-points): 84 s on 4 vCPUs (Intel Xeon).", "r²SCAN+rVV10 single point with independent-particle optics (8 atoms, 120 k-points, 1 k-point for the optics, 14 empty bands): 53 s on 4 vCPUs (Intel Xeon).", "Together these used 19 vCPU-minutes."]}}